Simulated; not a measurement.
{"formula": "WCr5", "space_group": "Cmmm", "property": "orbital make-up of the electronic states", "method": {"name": "r²SCAN, with Löwdin's projections of the states", "program": "our DFT code", "known_error": "In our tests on 61 crystals, our DFT code and VASP agreed within 0.05 eV on a centre and 1 point on a share nine times in ten, but another choice of orbitals often changes a share by 10 to 60% of itself, and typically moves a centre by 0.1 eV, or by 0.3 for an early metal's d and 0.7 for a metal's p."}, "notes": ["Our DFT code projects the states on free atoms' orbitals, made orthogonal by Löwdin's method, and our own script averages over energy, so counts and shares are approximate.", "A shell's centre is the mean energy of the middle 80% of its filled states, over all its element's atoms, and its marks are the means around their 10% and 90% points. Its count includes its share of the bonds, so a formally empty shell has one too.", "Energies are from the Fermi level, and states are counted down to −17 eV. A shell may have gaps between its marks, so its centre is a mean and needn't be a level. Weight in a distant band can pull a mark far out, and the centre too.", "Densities of states are of both spins, and are converged to about 5%, except beside narrow peaks and in dips. Those at the Fermi level are averaged over about 0.1 eV, so beside a steep edge they take in its tail.", "The rest of the states lies in shells that aren't named, such as most elements' outer s, or in no orbital, as between the atoms. Most metals' empty p shells aren't projected on, so their neighbours' counts and shares take in part of that weight.", "These states are calculated without spin–orbit coupling, which would split W 5d.", "The remaining notes are on the crystal's structure and ground state.", "r²SCAN puts the magnetic metals Cr, Fe and Co too low in energy beside many of their compounds, so one that has been made can seem unstable, most of all where that element is among its competing phases.", "The magnetic orders were compared without spin–orbit coupling, which is strong on W, and can change which is lowest.", "r²SCAN can give a metal moments that are too large, or that the real one lacks, and can choose the wrong order."], "values": {"filled_shells": {"W 5d": {"electrons_per_atom": 5.0, "centre_eV": -2.92, "lower_mark_eV": -4.6, "upper_mark_eV": -1.0}, "Cr 3d": {"electrons_per_atom": 5.0, "centre_eV": -2.44, "lower_mark_eV": -4.1, "upper_mark_eV": -1.2}}, "states_at_the_fermi_level_per_eV_per_atom": 0.18, "mean_states_per_eV_per_atom_in_ranges_from_the_fermi_level": {"−1.5 to 0 eV": 0.71, "−0.3 to 0 eV": 0.19, "0 to 0.3 eV": 0.19, "0 to 1.5 eV": 1.19}, "shares_at_the_fermi_level_percent": {"Cr 3d": 56, "W 5d": 15, "the rest": 29}, "states_at_the_fermi_level_per_eV_per_atom_of_its_element": {"W 5d": 0.16, "Cr 3d": 0.12}}, "structure": {"cell": {"a": 4.21, "b": 12.658, "c": 2.984}, "sites": [["W", "2a", 0, 0, 0], ["Cr", "2c", 0.5, 0, 0.5], ["Cr", "4i", 0, 0.3313, 0], ["Cr", "4j", 0, 0.1676, 0.5]], "relaxed_in": "r²SCAN", "starting_structure": "a calculated one from the Alexandria database"}, "ground_state": {"method": "r²SCAN", "program": "our DFT code", "energy_above_hull_meV_per_atom": 101, "magnetic_order": "ferrimagnetic"}, "notes_on_the_results": {"notes": ["Within 1.5 eV of the Fermi level the density of states, per eV and atom and averaged over about 0.1 eV, is highest (2.28) at +1.40 eV. Within 1.5 eV of the Fermi level it is lowest (0.17) at −0.05 eV."]}, "run_times": {"this_property": ["Our DFT code, r²SCAN single point with density of states (6 atoms, 972 k-points, 6,358-point k-mesh for the density of states, spin-polarised): 38 s on 16 vCPUs (AMD EPYC)."]}}